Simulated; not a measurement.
{"formula": "Ag2InAlO4", "space_group": "P-3m1", "property": "point defect", "of": {"defect": "Mg on Al's site"}, "method": {"name": "r²SCAN supercell at one k-point, searched from several starting structures in PBEsol, corrected for its size, and set against HSE06's band edges", "program": "VASP 6.6.1, with our DFT code for the band edges and the permittivity, and pydefect 0.10.1 for the correction", "known_error": "Twenty-four acceptors' levels were 0.26 eV from measured ones on average, and mostly too deep, and localised holes were up to 0.8 eV too deep; formation energies were 0.5 eV off for Schottky and Frenkel pairs, nearly all in halides, and a like calculation of neutral oxygen vacancies was 0.8 eV off."}, "notes": ["Charges from +1 to −1 were calculated, in a supercell of 96 atoms whose images lie 10.6 Å apart. There, at one mean-value k-point, away from Γ, VASP relaxed eight defect structures with PBEsol, and then, with r²SCAN, the best at each charge that the defect held. A relaxation stops, often at its first step in the second functional, once it is predicted to gain under 4 meV more in the first or 8 meV in the second, and that gain is counted. One that runs out of steps may have up to 50 meV left. The size correction (after Kumagai and Oba) uses a static permittivity of 7.8 to 10.8 by axis.", "Only the nearest neighbours are listed, so longer bonds may be left out.", "The remaining notes are on the crystal's structure and ground state.", "r²SCAN puts Cu's and Ag's filled d levels too high, so such a compound's gap is typically 0.8 to 1.5 eV too narrow, and can close."], "caution": "Some of these results are doubtful; see the notes after them.", "values": {"host_band_gap_eV": 2.04, "stable_charges": [0, -1], "further_charges_may_be_stable": true, "transition_levels": [{"charges": "0/-1", "above_valence_band_eV": 0.46, "below_conduction_band_eV": 1.58}], "formation_energy_with_fermi_level_at_valence_band_top_eV": {"0": 0.18, "-1": 0.64}, "formation_energy_with_fermi_level_in_mid_gap_eV": -0.38, "growth_for_these_energies": {"chemical_potentials_from_elements_at_0_K_eV": {"Mg": -5.32, "Al": -7.35}, "in_equilibrium_with": ["the phases into which the crystal would decompose, in its place", "elemental Ag", "solid AgAlO₂ from the Materials Project", "solid AgInO₂ from the Materials Project", "solid In₂O₃ from the Materials Project", "solid MgAl₂O₄ from the Materials Project"]}, "unpaired_electrons": {"0": 1, "-1": 0}}, "structure": {"cell": {"a": 3.071, "c": 12.557}, "sites": [["Ag", "2d", "1/3", "2/3", 0.2604], ["In", "1a", 0, 0, 0], ["Al", "1b", 0, 0, 0.5], ["O", "2d", "1/3", "2/3", 0.094], ["O", "2d", "1/3", "2/3", 0.4279]], "relaxed_in": "r²SCAN", "starting_structure": "a calculated one from the Open Quantum Materials Database"}, "ground_state": {"method": "r²SCAN", "program": "our DFT code", "energy_above_hull_meV_per_atom": 96, "magnetic_order": "none"}, "notes_on_the_results": {"notes": ["Aligned by the mean electrostatic potential, HSE06's valence-band top lies 0.69 eV below r²SCAN's, and its conduction-band bottom 0.20 eV above r²SCAN's, whose gap is 1.15 eV with the supercell's settings. Unless it is said below, a deep level stays put while those edges move, so its depth changes by that edge's shift.", "At the level (0/−1) the hole is localised on and around one Ag (one with 2 O neighbours), though it is at the point of spreading. Its energy is taken from the orbital that it empties, in the distorted cell with that orbital filled, since r²SCAN would spread it out, and moves with the valence-band top from r²SCAN to HSE06. In our tests holes that spread this far over their neighbours came out 0.2 to 0.3 eV too deep in a cell of the usual size. It isn't known whether the defect can turn positive, since no starting structure put a second hole into the first one's distortion.", "At a charge of −1, it has 6 O at 2.13 Å, where Al had 6 O at 1.99 Å. At a charge of 0 the defect has the localised hole. 20% of its orbital is on one Ag, with 23% in all on three more Ag, up to 5.3 Å away. The first Ag's 2 bonds to O, of 2.09 Å, shorten by 0.03 Å.", "By these energies the crystal can't form from O₂ at 1000 K and 1 bar (−1.10 eV for O), so, of the growths that its competing phases allow, the one that needs the least of that gas is taken, whether or not it is the best. These energies put the crystal 96 meV per atom above its competing phases of other formulas, so it is taken as level with them, which narrows the chemical potentials' range or fixes them.", "The following capture's numbers are only for information, and aren't settled, since the carrier is loosely trapped, and in GaN such a one's emission came out 0.8 eV too low. At a charge of 0 the defect can capture an electron from the conduction-band bottom, which frees 1.58 eV. The atoms then move, by 0.9 amu^½ Å in mass-weighted distance, and give 0.26 eV to phonons, so the emission peaks at 1.33 eV. Of that relaxation, 0.13 eV is the correction for the cell's size, mostly for the ions' polarisation beyond it. The motion and its forces are only those within the cell. By the forces that set off that motion, the phonons' mean energy is 63 meV, and so the Huang–Rhys factor is 4.1. That makes the band 0.30 eV wide at half its height in the cold, and 0.33 eV at 300 K. The two states' parabolas cross 1.7 eV up, which is the classical barrier to capture without light. Any error in HSE06's gap passes into these energies.", "With the Fermi level less than 1.41 eV below the conduction-band bottom its energy is below zero, so it would form until it had pushed the Fermi level back. No growth is in equilibrium with so unstable a crystal. Its own atoms' chemical potentials are on average 0.10 eV higher than those that are used, and one element's may be many times that, which would shift the formation energies, but not the levels."]}, "run_times": {"this_property": ["Our DFT code, r²SCAN single point (8 atoms, 144 k-points): 8 s on 4 vCPUs (Intel Xeon).", "Our DFT code, HSE06 single point with band energies (8 atoms, 225 k-points, bands at 2 k-points): 27 s on 16 vCPUs (AMD EPYC).", "Our DFT code, r²SCAN single point with band energies (8 atoms, 225 k-points, bands at 4 k-points): 9 s on 4 vCPUs (Intel Xeon).", "Our DFT code, r²SCAN DFPT Γ-point phonons, permittivity and Born charges with their ground state (8 atoms, 225 k-points, further k-points of its own for the field's response): 31 s on 16 vCPUs (AMD EPYC).", "pydefect, finite-size charge corrections, 10 runs: 2 to 3 s each on 4 vCPUs (AMD EPYC), summing to 29 s.", "Its runs, timed or not, include those on the perfect crystal, and any on an element, but not those behind its hull of competing phases."]}}